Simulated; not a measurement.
{"formula": "Sr4Se3S", "space_group": "R-3m", "property": "point defect", "of": {"defect": "F on Se's site", "site": ["Se", "6c", 0, 0, 0.2486]}, "method": {"name": "HSE06 supercell at one k-point, with the atoms held where r²SCAN+rVV10 left them after a search in PBEsol, and corrected for its size", "program": "VASP 6.6.1, with our DFT code for the band gap and the permittivities, and pydefect 0.10.1 for the correction"}, "notes": ["Only the nearest neighbours are listed, so longer bonds may be left out.", "The remaining notes are on the crystal's structure and ground state.", "The gap in r²SCAN+rVV10 is typically 20 to 30% too narrow, by our tests."], "caution": "Some of these results are doubtful; see the notes after them.", "values": {"host_band_gap_eV": 3.09, "stable_charges": [1, 0], "transition_levels": [{"charges": "+1/0", "above_valence_band_eV": null, "below_conduction_band_eV": null}]}, "structure": {"cell": {"a": 4.373, "c": 42.869}, "sites": [["Sr", "6c", 0, 0, 0.127], ["Sr", "6c", 0, 0, 0.3757], ["Se", "3a", 0, 0, 0], ["Se", "6c", 0, 0, 0.2486], ["S", "3b", 0, 0, 0.5]], "relaxed_in": "r²SCAN+rVV10", "starting_structure": "a calculated one from the Materials Project"}, "ground_state": {"method": "r²SCAN+rVV10", "program": "our DFT code", "energy_above_hull_meV_per_atom": 4, "magnetic_order": "none"}, "notes_on_the_results": {"notes": ["Charges from +1 to −1 were calculated, in a supercell of 56 atoms whose images lie 11.6 Å apart. There, at one mean-value k-point, away from Γ, VASP relaxed 13 defect structures with PBEsol, and then, with r²SCAN+rVV10, the best at each charge that the defect held. A relaxation stops, often at its first step in the second functional, once it is predicted to gain under 4 meV more in the first or 8 meV in the second, and that gain is counted. One that runs out of steps may have up to 50 meV left. The size correction (after Kumagai and Oba) uses a static permittivity of 10.2. Of two sites it is on the one that is lowest at a charge of +1, by 0.02 eV in PBEsol. Its other charges were started only there, and on another site its levels may differ.", "VASP then ran HSE06 on three of the defect's structures and on the perfect cell, with the atoms held. Those are the states that were stable in r²SCAN or might become so, and the hybrid hasn't tested any other charge. The valence-band top is the perfect cell's highest level, moved by r²SCAN's step from its k-point to the true top, and the gap of 3.1 eV is HSE06's by our DFT code.", "A carrier that is widely spread in r²SCAN isn't shown to be localised in the hybrid. In so small a cell its exchange with itself and the size correction then make its level too deep, so that isn't settled.", "As the Fermi level rises through the gap, the defect's charge goes from +1 to 0. (+1/0) isn't settled, and came out 2.88 eV above the valence-band top and 0.22 eV below the conduction-band bottom. No negative state was found to be stable in the gap.", "Counting from the valence-band top, the study from r²SCAN+rVV10's energies, in the same gap, has (+1/0) not settled.", "At a charge of +1, it has 3 Sr at 2.58 Å, where Se had 6 Sr at 3.11 Å (of which 3 Sr are now 3.82 Å away), and lies 0.9 Å off the site. At a charge of 0, with one unpaired electron and 66% of the atoms' spin on three Sr and one F, it has 3 Sr at 2.42 to 2.45 Å, where Se had 6 Sr at 3.11 Å (of which 3 Sr are now 4.18 Å away), and lies 1.4 Å off the site.", "At a charge of 0 the structure wasn't relaxed in the hybrid, and may spread the electron too far in so polar a crystal, so its level may be deeper.", "At a charge of −1 the extra electrons spread widely from each of the search's usual starting structures that settled in PBEsol, whose conduction band lies too low. So three distorted starting structures were relaxed again at a k-point where that band lies 0.22 eV higher. The lowest structure that kept those electrons localised was relaxed in r²SCAN+rVV10 at the usual k-point, and kept them there too.", "HSE06 often makes so wide a gap too narrow, by a few tenths of an eV or, in the widest, by over 2 eV, so levels may lie further from one edge or both than is given, and one just inside the true gap may be missed."], "on_the_method": {"known_error": "Twenty donors' levels were 0.13 eV from measured ones on average, but the eight deeper than 0.1 eV were 0.3 off and the worst 1.2."}}, "run_times": {"this_property": ["Our DFT code, r²SCAN single point, 2 runs (8 atoms): 5 s (49 k-points) and 12 s (196 k-points) on 4 vCPUs (AMD EPYC).", "Our DFT code, r²SCAN single point with band energies, 2 runs (8 atoms, 49 k-points): 9 s (bands at 9 k-points) and 11 s (bands at 41 k-points) on 4 vCPUs (AMD EPYC).", "Our DFT code, HSE06 single point with band energies (8 atoms, 49 k-points, bands at 1 k-point): 26 s on 16 vCPUs (AMD EPYC).", "Our DFT code, r²SCAN single point with band energies (8 atoms, 100 k-points, bands at 4 k-points): 16 s on 4 vCPUs (Intel Xeon).", "Our DFT code, r²SCAN DFPT Γ-point phonons, permittivity and Born charges with their ground state (8 atoms, 49 k-points, further k-points of its own for the field's response): 14 s on 16 vCPUs (AMD EPYC).", "pydefect, finite-size charge corrections, 17 runs: 2 to 3 s each on 4 vCPUs, summing to 41 s.", "Its runs, timed or not, include those on the perfect crystal, and the semilocal search for the defect's structures."]}}